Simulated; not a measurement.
{"formula": "Tl2MoOF5", "space_group": "I4mm", "property": "orbital make-up of the electronic states", "method": {"name": "r²SCAN+U+rVV10 (U = 2.7 eV on Mo), with Löwdin's projections of the states", "program": "our DFT code", "known_error": "In our tests on eleven compounds of Cr to Ni, VASP's U, which acts on other orbitals than our DFT code's, gave the d states 1 to 9 points more of the valence edge, in one made the lowest empty state another band's, and moved the d states' centre up by up to 0.4 eV and the anion's p down by up to 0.6 in the five where those were compared, while another choice of orbitals often changes a share by 10 to 60% of itself."}, "notes": ["Our DFT code projects the states on free atoms' orbitals, made orthogonal by Löwdin's method, and our own script averages over energy, so counts and shares are approximate.", "A shell's centre is the mean energy of the middle 80% of its filled states, over all its element's atoms, and its marks are the means around their 10% and 90% points. Its count includes its share of the bonds, so a formally empty shell has one too.", "What a shell has below the lowest energy that is counted, as in the 2s bands of N, O and F, is left out, so its count can be short.", "Energies are from the valence-band top, and states are counted down to −12 eV, or −17 for Tl 6s. A shell may have gaps between its marks, so its centre is a mean and needn't be a level. Weight in a distant band can pull a mark far out, and the centre too.", "The U lowers the filled states of the shell that it acts on and raises the empty ones, so these figures depend on its size.", "The shares of the highest filled and the lowest empty state are means over any states that are degenerate with them. Those within 0.3 eV can differ, since a flatter band nearby can outweigh that state.", "The rest of the states lies in shells that aren't named, such as most elements' outer s, or in no orbital, as between the atoms. Most metals' empty p shells aren't projected on, so their neighbours' counts and shares take in part of that weight.", "These states are calculated without spin–orbit coupling, which would split Tl 6p.", "The remaining notes are on the crystal's structure and ground state.", "r²SCAN+U+rVV10 can choose the wrong magnetic order, or give one to a crystal that really has none.", "A U can give moments to a compound with one d electron that really has none, as it does the metal SrVO₃, and VO₂, whose ions really pair."], "caution": "The crystal's structure or ground state is in some doubt; see the notes after the results.", "structure": {"cell": {"a": 6.021, "c": 8.596}, "sites": [["Tl", "4b", 0, 0.5, 0], ["Mo", "2a", 0, 0, 0.2529], ["O", "2a", 0, 0, 0.4514], ["F", "2a", 0, 0, 0.0179], ["F", "8c", 0.2289, 0.2289, 0.2249]], "relaxed_in": "r²SCAN+U+rVV10 (U = 2.7 eV on Mo)", "starting_structure": "a calculated one from the Alexandria database"}, "values": {"filled_shells": {"Tl 6s": {"electrons_per_atom": 1.9, "centre_eV": -2.67, "lower_mark_eV": -5.6, "upper_mark_eV": -1.4}, "Tl 6p": {"electrons_per_atom": 0.4, "centre_eV": -4.12, "lower_mark_eV": -5.8, "upper_mark_eV": -2.1}, "Mo 4d": {"electrons_per_atom": 3.3, "centre_eV": -4.64, "lower_mark_eV": -6.1, "upper_mark_eV": -0.2}, "O 2p": {"electrons_per_atom": 4.5, "centre_eV": -3.38, "lower_mark_eV": -5.5, "upper_mark_eV": -2.3}, "F 2p": {"electrons_per_atom": 5.5, "centre_eV": -3.91, "lower_mark_eV": -5.7, "upper_mark_eV": -2.5}}, "shares_within_0.3_eV_of_the_valence_band_top_percent": {"Mo 4d": 55, "F 2p": 38, "Tl 6p": 2, "Tl 6s": 2, "the rest": 2}, "shares_within_0.3_eV_of_the_conduction_band_bottom_percent": {"Mo 4d": 61, "O 2p": 20, "F 2p": 10, "Tl 6p": 6, "the rest": 3}, "shares_of_the_highest_filled_state_percent": {"Mo 4d": 49, "F 2p": 44, "Tl 6s": 4, "Tl 6p": 1, "the rest": 2}, "shares_of_the_lowest_empty_state_percent": {"Mo 4d": 62, "O 2p": 17, "Tl 6p": 13, "F 2p": 6, "the rest": 1}, "other_spins_edge_below_the_valence_band_top_eV": 1.09, "other_spins_edge_above_the_conduction_band_bottom_eV": 0.6, "top_and_bottom_have_opposite_spins": false}, "ground_state": {"method": "r²SCAN+U+rVV10", "program": "our DFT code", "energy_above_hull_meV_per_atom": 18, "magnetic_order": "ferromagnetic", "kind_of_order_is_decided_in_this_method": false}, "notes_on_the_results": {"notes": ["The remaining notes are on the crystal's structure and ground state.", "The crystal's strongest bonds, judged by their lengths, formed layers before its relaxation, and now form a three-dimensional network.", "The magnetic order is undecided, since the lowest states are too close to rank with confidence.", "The gap depends on the order: in r²SCAN+U+rVV10 and on the same k-points, another state, with opposed spins and no net moment, has a gap that is 0.13 eV wider.", "The electrons with a U may settle in several states, and this is the lowest that a search found in this cell.", "The gap in r²SCAN+U+rVV10 may be too narrow, but a U on Mo or W can also open a gap in a crystal that is really a metal."]}, "run_times": {"this_property": ["Our DFT code, r²SCAN+U+rVV10 single point with density of states (9 atoms, 6×6×6 k-mesh, 13×13×13 k-mesh for the density of states, spin-polarised): 38 s on 16 vCPUs (AMD EPYC)."]}}